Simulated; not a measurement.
{"formula": "Rb2S2", "space_group": "P-62m", "property": "self-trapping of a carrier as a small polaron", "of": {"carrier": "electron"}, "method": {"name": "r²SCAN+rVV10 supercell at one k-point, searched from several distortions in PBEsol, with the carrier's self-interaction avoided by taking its energy from an orbital of the distorted, neutral cell and its forces from a run with a twentieth of it, and corrected for the cell's size", "program": "VASP 6.6.1, with our DFT code for the permittivities, and pydefect 0.10.1 for the correction", "known_error": "In 34 cases in oxides and halides, of which only three were free holes, it agreed with measurement on whether a carrier traps itself."}, "notes": ["The remaining notes are on the crystal's structure and ground state.", "The gap in r²SCAN+rVV10 is typically 20 to 30% too narrow, by our tests."], "caution": "Some of these results are doubtful; see the notes after them.", "structure": {"cell": {"a": 8.855, "c": 5.981}, "sites": [["Rb", "3f", 0.3054, 0, 0], ["Rb", "3g", 0.6408, 0, 0.5], ["S", "2e", 0, 0, 0.3228], ["S", "4h", "1/3", "2/3", 0.1786]], "relaxed_in": "r²SCAN+rVV10", "starting_structure": "a calculated one from the Materials Project"}, "values": {"trapping_energy_eV": null}, "ground_state": {"method": "r²SCAN+rVV10", "program": "our DFT code", "energy_above_hull_meV_per_atom": 0, "magnetic_order": "none"}, "notes_on_the_results": {"notes": ["The supercell has 48 atoms, and its images lie 10.7 Å apart. In that cell, at one mean-value k-point, away from Γ, VASP relaxed two starting distortions with PBEsol, and then with r²SCAN+rVV10 the two lowest that stayed localised. In r²SCAN+rVV10, at that k-point, the undistorted cell's lowest empty orbital is 76% on S and 24% on Rb, counting only what lies within spheres about the atoms, which would miss much of it if it is s-like. The electron's level is the energy of the lowest empty orbital of the distorted, neutral cell.", "Self-trapping energy: not settled, since from one starting structure its level reached the other band edge, which a semilocal gap puts too near, and the method can't follow it there. Another starting structure left the electron on a bonded pair of S that were 2.11 Å apart, where it gains 0.64 eV over a free one at the conduction-band bottom, so by this method the trapping energy is at least that.", "In that state its level lies 2.11 eV below the conduction-band bottom. These numbers, and the structure below, are only for information and may be wrong.", "The carrier is shared by two S that were already bonded, and hold 43% of its orbital each. Their bond lengthens from 2.11 to 2.69 Å. The first S's 6 bonds to Rb, of 3.31 to 3.37 Å, shorten by between 0.05 and 0.13 Å.", "These energies already include pydefect's correction for the cell's small size, mostly for the ions' polarisation beyond it. It lowers the electron's energy by 0.21 eV and deepens its level by 0.43 eV, but those parts depend on the supercell. The correction uses a high-frequency permittivity of 2.8 to 3.4 by axis, and a static permittivity of 4.7 to 6.4 by axis.", "Another form of this crystal is 1 meV per atom lower, so this one may be unstable to a distortion that this supercell can't hold."]}, "run_times": {"this_property": ["Our DFT code, r²SCAN single point, 2 runs (12 atoms): 10 s (36 k-points) and 16 s (175 k-points) on 4 vCPUs (AMD EPYC).", "Our DFT code, r²SCAN single point with band energies (12 atoms, 36 k-points, bands at 45 k-points): 9 s on 16 vCPUs (AMD EPYC).", "Our DFT code, r²SCAN single point with band energies, 2 runs (12 atoms, 36 k-points): 13 s (bands at 13 k-points) and 15 s (bands at 11 k-points) on 4 vCPUs (AMD EPYC).", "Our DFT code, r²SCAN DFPT Γ-point phonons, permittivity and Born charges with their ground state (12 atoms, 45 k-points, further k-points of its own for the field's response): 40 s on 16 vCPUs (AMD EPYC).", "pydefect, finite-size charge corrections, 4 runs: 3 to 4 s each on 4 vCPUs (AMD EPYC), summing to 14 s."]}}